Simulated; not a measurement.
{"formula": "Ca5Ag3", "space_group": "I4/mcm", "property": "surface energy and work function", "of": {"face": "(1 1 0)", "terminations": ["Ag, with 2 Ca at 0.50 Å beneath it as cut", "Ca4Ag2, with Ag at 1.40 Å beneath it as cut"]}, "method": {"name": "r²SCAN on a slab", "program": "dft", "known_error": "In our r²SCAN tests, work functions were 0.2 eV too low on average and up to 0.7 (37 faces of 16 crystals), and five elements' mean surface energies within 21% of measurement; compounds' are untested."}, "notes": ["The surface stress is rough: in our test on one face of a metal, it went from 0.8 to 1.9 N/m with the mesh and the thickness.", "The cut breaks 16.6 Ca–Ag (3.14 to 3.35 Å), 7.1 Ca–Ca (3.67 to 3.81 Å) and 1.2 Ag–Ag (2.81 Å) bonds per nm², for the two new faces together.", "The slab's two sides differ, so its energy and stress are their means, and any pair of numbers is in the order of the terminations.", "The slab is bare and stoichiometric. A learned potential (PET-OMat) chose its cut and starting positions, from which r²SCAN relaxed it, with its middle held. A reconstruction may have been missed, and no other thickness was tried."], "values": {"mean_surface_energy_J_per_m2": 0.72, "work_function_eV": [3.03, 2.97], "mean_tensile_surface_stress_averaged_over_directions_N_per_m": 0.1, "outer_atoms_move_out_from_slab_middle_A": [{"Ag": -0.11}, {"Ca": -0.15, "Ag": -0.07}]}, "structure": {"cell": {"a": 7.951, "c": 14.966}, "sites": [["Ca", "4c", 0, 0, 0], ["Ca", "16l", 0.1692, 0.6692, 0.1451], ["Ag", "4a", 0, 0, 0.25], ["Ag", "8h", 0.3752, 0.8752, 0]], "relaxed_in": "r²SCAN", "starting_structure": "a measured one from the Crystallography Open Database", "slab": {"atoms": 32, "thickness_A": 11.2, "surface_cell": {"a": 9.36, "b": 9.36, "gamma": 106.2}}}, "ground_state": {"method": "r²SCAN", "program": "dft", "energy_above_hull_meV_per_atom": 0, "magnetic_order": "none"}, "notes_on_the_results": {"notes": ["Another cut of this face gives 0.72 J/m², as the mean of its two sides.", "Another cut of this face gives 0.75 J/m²."]}, "run_times": {"this_property": ["The learned potential PET-OMat, first guess at the structure, which DFT may not use (16 atoms): 10 s on 4 vCPUs (AMD EPYC).", "The learned potential PET-OMat, screening and relaxations of candidate slabs, 3 runs (at most 112 atoms): from 57 s (1 face) to 4.2 min (13 faces) on 16 vCPUs (AMD EPYC), summing to 6.1 min.", "r²SCAN relaxation in a fixed cell, 7 runs (cell with vacuum): from 41 s (32 atoms, 25 k-points, 4 steps) to 4.8 min (64 atoms, 12 k-points, 5 steps) on 16 vCPUs (Intel Xeon), summing to 13 min.", "r²SCAN single point, 11 runs: from 28 s (32 atoms, 36 k-points, cell with vacuum) to 3.0 min (32 atoms, 42 k-points, cell with vacuum) on 16 vCPUs, summing to 13 min.", "Together these used 8.6 vCPU-hours.", "These runs were for 7 cuts of its faces together."]}}